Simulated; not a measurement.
{"material": "amorphous Zr₈₉Hf₁₁ oxide", "nominal_atomic_percent": {"Hf": 3.67, "O": 66.67, "Zr": 29.67}, "how_its_cells_were_made": "The learned potential PET-MAD-S 1.6 cooled 6 melts of about 100 atoms (starting temperature 3500 to 4000 K) at 76 to 88 K/ps, with its pressure corrected to DFT's, to 45% of their starting temperature, and then to 300 K in a few ps. VASP, in r²SCAN+rVV10 without spin, then relaxed each glass's atoms and volume at 0 K. Springs kept the hot anions from pairing. So fast a quench leaves more disorder than a real glass has, and the composition may really crystallise or unmix.", "cell": "Number 6 of 6. One cell's values scatter about the glass's.", "atoms_in_the_cell": {"Hf": 4, "O": 66, "Zr": 29}, "structure": {"method": "A learned potential's quench, last relaxed in r²SCAN+rVV10 by our DFT code.", "cubic_cell_side_angstrom": 10.784, "positions_angstrom": {"Hf": [[2.17, 9.71, 10.43], [6.71, 5.11, 8.82], [4.23, 4.91, 1.02], [10.09, 10.22, 8.1]], "O": [[5.38, 0.78, 0.51], [6.03, 10.17, 8.81], [1.41, 8.66, 1.32], [2.33, 0.8, 0.83], [4.37, 2.23, 8.41], [3.08, 6.92, 3.84], [1.28, 2.07, 3.1], [6.38, 10.14, 6.07], [3.01, 3.46, 10.66], [9.71, 3.73, 9.12], [4.45, 2.01, 5.71], [0.59, 4.31, 3.19], [5.28, 6.11, 2.29], [4.23, 4.5, 4.86], [6.0, 8.67, 2.0], [8.63, 8.98, 8.53], [9.1, 1.05, 9.21], [3.44, 9.74, 3.06], [1.73, 2.98, 5.61], [7.22, 3.2, 9.37], [7.97, 6.69, 3.0], [10.4, 2.4, 0.6], [10.56, 5.84, 6.9], [5.08, 8.39, 4.45], [2.69, 5.56, 7.01], [5.85, 3.66, 1.45], [7.97, 5.53, 10.43], [3.01, 0.23, 9.11], [1.02, 0.35, 7.07], [10.11, 2.97, 6.65], [0.3, 5.04, 0.87], [1.95, 2.96, 8.26], [9.26, 1.67, 4.15], [0.23, 8.73, 6.99], [6.6, 5.55, 4.98], [2.96, 6.47, 0.96], [9.28, 4.7, 4.57], [2.49, 0.57, 4.77], [7.92, 1.69, 1.05], [9.02, 0.44, 6.72], [0.76, 9.59, 4.03], [8.51, 4.31, 2.0], [5.16, 4.58, 7.44], [4.02, 9.07, 0.35], [2.59, 7.95, 6.32], [7.83, 7.85, 5.74], [7.7, 4.29, 7.01], [9.93, 7.29, 1.14], [6.88, 1.89, 6.62], [3.79, 10.49, 6.59], [5.23, 7.35, 7.05], [2.06, 8.04, 9.37], [8.27, 9.48, 0.45], [6.43, 0.28, 3.66], [1.61, 5.44, 9.21], [7.86, 6.59, 7.99], [10.47, 7.12, 9.36], [4.9, 5.18, 9.88], [10.61, 10.7, 1.95], [6.54, 7.82, 9.77], [0.19, 10.22, 9.95], [6.59, 3.06, 3.88], [3.08, 3.89, 2.34], [8.6, 9.53, 3.74], [10.51, 7.19, 3.79], [4.24, 1.49, 3.06]], "Zr": [[10.59, 3.06, 4.61], [5.97, 3.67, 5.79], [3.18, 2.92, 4.11], [4.58, 10.61, 4.51], [2.57, 1.56, 6.93], [1.04, 6.82, 0.12], [3.79, 1.56, 10.35], [4.0, 6.54, 5.57], [8.63, 3.53, 0.13], [6.18, 1.78, 2.2], [8.09, 0.35, 4.96], [1.25, 3.31, 1.4], [9.46, 0.42, 0.38], [5.43, 0.62, 7.44], [6.98, 8.22, 3.8], [6.81, 4.94, 2.98], [6.75, 8.43, 7.56], [3.47, 4.42, 8.58], [8.64, 7.54, 10.09], [10.22, 8.76, 2.64], [5.99, 9.42, 0.1], [8.57, 5.99, 6.07], [1.77, 0.14, 2.76], [9.96, 5.66, 2.69], [1.31, 7.09, 7.72], [1.66, 9.61, 5.8], [8.53, 2.38, 7.8], [3.93, 7.86, 2.33], [0.37, 4.19, 7.94]]}}, "density": {"method": "The volume that VASP's r²SCAN+rVV10 gave after the learned potential's quench.", "known_error": "It was 4% from the measured density (root mean square) in 45 oxide glasses and dense films.", "g_per_cm3": 5.85}, "thermal_conductivity": {"method": "Calculated by the harmonic theory of Allen and Feldman, in r²SCAN+rVV10 without spin, by our plane-wave PAW DFT code. That relaxed the cell's atoms again at its volume, to 0.003 eV/Å, and found its force constants by perturbation theory, at 500 eV and Γ. They were interpolated to 4×4×4 wavevectors, with the long-ranged forces of the Born charges. A mode's diffusivity sums its couplings to the others by the heat flux, and we gave that sum's delta function a Gaussian's standard deviation of 1.1 meV, which is four spacings of the lower half of the modes. The modes have Bose–Einstein statistics, and the structure is frozen at every temperature. Anharmonicity, the long free paths of sound waves, any electrons' heat and a film's interfaces are left out.", "known_error": "It usually reads low, and it failed its check on films. For about 55 bulk oxide glasses at room temperature, it gave a median 0.8 of the measured value, and 0.65 to 1.1 for eight in ten. About a quarter of those were measured as diffusivities, which we multiplied by our own heat capacities. For 19 oxide and nitride films the median was 0.8 too, but that range was 0.5 to 1.6, and it predicted the changes between one laboratory's films no better than assuming none. In–Zn and In–Ga–Zn oxides read 0.45 to 0.75, and no oxide of Hf or Zr could be checked. Other temperatures are nearly unchecked, and the cold values can be much lower still, as Si₃N₄'s was at 100 K.", "at_300_k_w_per_m_k": 0.998, "along_x_y_and_z_at_300_k_w_per_m_k": [0.994, 1.01, 0.992], "by_temperature_w_per_m_k": {"100 K": 0.471, "150 K": 0.675, "200 K": 0.822, "250 K": 0.925, "300 K": 0.998, "400 K": 1.09, "500 K": 1.14, "600 K": 1.16}}, "dielectric_response": {"method": "Perturbation theory in r²SCAN+rVV10 by our DFT code, on a shifted 2×2×2 mesh, with the ions' part from the harmonic modes at Γ. One soft mode can dominate that part in a cell.", "known_error": "These weren't themselves checked against measurements. In 356 oxide cells both constants were a median 2% above those of a method in VASP, whose static constant erred by about 25% against measured oxides. That one was 1.6 to 1.8 times too high for five of nine films with much La or Zr, and only 0.4 to 0.6 of the four highest measured constants, those of Nb₂O₅, SrTa₂O₆, LaLuO₃ and a bismuth borate.", "electronic_dielectric_constant": 4.61, "static_dielectric_constant": 23.7, "mean_born_charges_e": {"Hf": 5.2, "O": -2.58, "Zr": 5.16}}, "run_times": ["r²SCAN+rVV10 relaxation, perturbation theory with a field and Allen–Feldman sums in our DFT code (99 atoms): 632 s on 16 vCPUs (AMD EPYC)."]}